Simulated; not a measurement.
{"formula": "InN", "space_group": "F-43m", "property": "point defect", "of": {"defect": "Sn on In's site"}, "method": {"name": "HSE06 supercell at one k-point, with the atoms held where r²SCAN left them after a search in PBEsol, and corrected for its size", "program": "VASP 6.6.1, with our DFT code for the band gap and the permittivities, and pydefect 0.10.1 for the correction", "known_error": "Twenty donors' levels were 0.13 eV from measured ones on average, but the eight deeper than 0.1 eV were 0.3 off and the worst 1.2; those tests had no host whose gap r²SCAN closes."}, "notes": ["A shallow level's depth isn't the hybrid's own, since the model takes its mass and permittivity from the study in r²SCAN."], "caution": "Some of these results are doubtful; see the notes after them.", "values": {"host_band_gap_eV": 0.47, "stable_charges": [1, 0], "further_charges_may_be_stable": true, "transition_levels": [{"charges": "+1/0", "above_valence_band_eV": 0.47, "below_conduction_band_eV": 0.0, "kind": "shallow donor"}]}, "structure": {"cell": {"a": 4.999}, "sites": [["In", "4a", 0, 0, 0], ["N", "4c", 0.25, 0.25, 0.25]], "relaxed_in": "r²SCAN", "starting_structure": "a calculated one from the Open Quantum Materials Database"}, "ground_state": {"method": "r²SCAN", "program": "our DFT code", "energy_above_hull_meV_per_atom": 13, "magnetic_order": "none"}, "notes_on_the_results": {"notes": ["Charges from +1 to −1 were calculated, in a supercell of 54 atoms whose images lie 10.6 Å apart. There, at one mean-value k-point, away from Γ, VASP relaxed nine defect structures with PBEsol, and then, with r²SCAN, the best at each charge that the defect held. A relaxation stops, often at its first step in the second functional, once it is predicted to gain under 4 meV more in the first or 8 meV in the second, and that gain is counted. One that runs out of steps may have up to 50 meV left. The size correction (after Kumagai and Oba) uses a static permittivity of 12.7, from our DFT code's perturbation theory with r²SCAN. That functional gives this crystal next to no gap, so the permittivity is a rough one, from a coarse k-mesh that avoids the points of high symmetry, and with the response to a field in HSE06.", "VASP then ran HSE06 on two of the defect's structures and on the perfect cell, with the atoms held. Those are the states that were stable in r²SCAN or might become so, and the hybrid hasn't tested any other charge. The valence-band top is the perfect cell's highest level, moved by r²SCAN's step from its k-point to the true top, and the gap of 0.5 eV is HSE06's by our DFT code.", "As the Fermi level rises through the gap, the defect's charge goes from +1 to 0. (+1/0) is shallow: no deeper state of its electron was found, and a hydrogen-like model with a calculated band mass of 0.065 free-electron masses binds it by under 0.01 eV. No negative state was found to be stable in the gap.", "Counting from the valence-band top, the study from r²SCAN's energies, in the same gap, has (+1/0) shallow, under 0.01 eV from the conduction-band bottom by a hydrogen-like model.", "At a charge of +1, it has 4 N at 2.10 Å, where In had 4 N at 2.16 Å.", "In HSE06 some of the charge is in a band at a charge of 0, so that state is left out.", "At a charge of −1 the extra electrons spread widely from each of the search's usual starting structures that settled in PBEsol, whose conduction band lies too low. So three distorted starting structures were relaxed again at a k-point where that band lies 0.83 eV higher. None gave a settled structure with those electrons localised in the gap. A DX centre isn't ruled out.", "These further numbers aren't settled. A state at a charge of 0 isn't counted, since some of the charge is in a band. If it is counted, then by HSE06's own states, at +1 and 0, (+1/0) lies 1.39 eV inside the conduction band. The energy of so spread an electron depends on the cell. At its one k-point, the perfect crystal's lowest empty level lies 1.77 eV above the conduction-band bottom, and the electron gains up to 0.16 eV by exchange with itself.", "With so narrow a gap in r²SCAN the bands are far from parabolic, so the band mass is rough, and so is a shallow level's depth. Only the nearest neighbours are listed, so longer bonds may be left out.", "In r²SCAN the crystal's bands meet or nearly do, so its step to the valence-band top is rough.", "The remaining notes are on the crystal's structure and ground state.", "The crystal lies 13 meV per atom above another structure of this formula, a measured one (COD 1010169) in space group P6_3mc.", "The ground state's bands, in r²SCAN, touch or overlap only slightly, and that functional can close a real gap."]}, "run_times": {"this_property": ["Our DFT code, r²SCAN single point, 2 runs (2 atoms): 3 s (7×7×7 k-mesh) and 6 s (19×19×19 k-mesh) on 4 vCPUs (AMD EPYC).", "Our DFT code, HSE06 single point (2 atoms, 8×8×8 k-mesh): 4 s on 16 vCPUs (AMD EPYC).", "Our DFT code, HSE06 single point with band energies (2 atoms, 8×8×8 k-mesh, bands at 2 k-points): 9 s on 16 vCPUs (AMD EPYC).", "Our DFT code, r²SCAN single point with band energies (2 atoms, 8×8×8 k-mesh, bands at 4 k-points): 4 s on 4 vCPUs (AMD EPYC).", "Our DFT code, r²SCAN DFPT permittivity and Born charges with their ground state, stopped by an error (2 atoms, 6×6×6 k-mesh): 2 s on 16 vCPUs (AMD EPYC).", "Our DFT code, HSE06 DFPT permittivity and Born charges with their ground state (2 atoms, 6×6×6 k-mesh): 2.7 min on 16 vCPUs (Intel Xeon).", "Our DFT code, r²SCAN DFPT Γ-point phonons with their ground state (2 atoms, 6×6×6 k-mesh): 13 s on 4 vCPUs (AMD EPYC).", "pydefect, finite-size charge corrections, 9 runs: 2 to 3 s each on 4 vCPUs, summing to 19 s.", "Its runs, timed or not, include those on the perfect crystal, and the semilocal search for the defect's structures."]}}